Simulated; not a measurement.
{"formula": "Bi2Te3", "space_group": "C2/m", "property": "self-trapping of a carrier as a small polaron", "of": {"carrier": "hole"}, "method": {"name": "r²SCAN+rVV10 supercell at one k-point, searched from several distortions in PBEsol, with the carrier's self-interaction avoided by taking its energy from an orbital of the distorted, neutral cell and its forces from a run with a twentieth of it", "program": "VASP 6.6.1, with our DFT code for the permittivities", "known_error": "In 34 cases in oxides and halides, of which only three were free holes, it agreed with measurement on whether a carrier traps itself."}, "notes": ["A starting distortion around a single atom was calculated for Te and Bi.", "Only a few of the crystal's bonds and sites were distorted, so a trap elsewhere isn't ruled out.", "The values leave out spin–orbit coupling.", "The remaining notes are on the crystal's structure and ground state.", "Without spin–orbit coupling, the gap in r²SCAN+rVV10 of a compound of Pb, Bi or Po can be far wider than the real one, as it is in PbTe and Bi₂Te₃.", "With spin–orbit coupling a gap in r²SCAN+rVV10 is usually too narrow, so it needn't be nearer the real one than the gap without."], "values": {"trapping_energy_eV": 0.0}, "structure": {"cell": {"a": 15.743, "b": 4.322, "c": 10.221, "beta": 94.42}, "sites": [["Bi", "4i", 0.0225, 0, 0.2891], ["Bi", "4i", 0.2319, 0, 0.6937], ["Te", "4i", 0.1737, 0, 0.1364], ["Te", "4i", 0.3641, 0, 0.5049], ["Te", "4i", 0.4288, 0, 0.1387]], "relaxed_in": "r²SCAN+rVV10", "starting_structure": "a calculated one from the Materials Cloud three-dimensional crystals database, as copied in the data set Massive Atomic Diversity"}, "ground_state": {"method": "r²SCAN+rVV10", "program": "our DFT code", "energy_above_hull_meV_per_atom": 66, "magnetic_order": "none"}, "notes_on_the_results": {"notes": ["The supercell has 50 atoms, and its images lie 10.2 Å apart. In that cell, at one mean-value k-point, away from Γ, VASP relaxed six starting distortions with PBEsol, in which none bound the hole, and then the likeliest of them with r²SCAN+rVV10. In r²SCAN+rVV10, at that k-point, the undistorted cell's highest filled orbital is 86% on Te and 14% on Bi, counting only what lies within spheres about the atoms.", "No self-trapped hole was found. From the likeliest starting structure it spread too far to count as localised in both functionals, even when the forces that it exerts on the atoms were artificially increased. So the trapping energy is given as 0. A large polaron, wider than the cell, isn't ruled out.", "The remaining notes are on the crystal's structure and ground state.", "The crystal lies 66 meV per atom above another structure of this formula, a measured one (COD 9012064) in space group R-3m."]}, "run_times": {"this_property": ["Our DFT code, r²SCAN single point, 2 runs (10 atoms): 9 s (36 k-points) and 16 s (120 k-points) on 4 vCPUs (AMD EPYC).", "Our DFT code, r²SCAN single point with band energies, 3 runs (10 atoms, 81 k-points): from 9 s (bands at 47 k-points) to 14 s (bands at 132 k-points) on 16 vCPUs, summing to 35 s.", "Our DFT code, r²SCAN single point with band energies (10 atoms, 81 k-points, bands at 20 k-points): 16 s on 4 vCPUs (AMD EPYC).", "Our DFT code, r²SCAN DFPT permittivity and Born charges with their ground state (10 atoms, 30 k-points): 2.4 min on 16 vCPUs (AMD EPYC).", "Our DFT code, r²SCAN DFPT Γ-point phonons with their ground state (10 atoms, 30 k-points): 7.5 min on 16 vCPUs (AMD EPYC)."]}}